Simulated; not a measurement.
{"formula": "Mg6RhSb2", "space_group": "P-62m", "property": "Bader charges", "method": {"name": "r²SCAN, with Bader's analysis of the density", "program": "our DFT code", "known_error": "In our tests on over 100 crystals, our DFT code's and VASP's mean charges of an element differed by 0.01 e in the median, and by about 0.3 e at most, in perchlorates, where our DFT code's match a calculation with all the electrons."}, "notes": ["A Bader charge is not an oxidation state: in a salt it's usually smaller, and in an alloy it also counts how the atoms share the space.", "Our own script averages the atoms' charges, and gives any maximum of the density on a bond between two like atoms of a non-metal or metalloid to those atoms.", "Electrons between the atoms, as in an electride, count as an atom's unless the density has a maximum there.", "The values leave out spin–orbit coupling."], "structure": {"cell": {"a": 7.345, "c": 4.178}, "sites": [["Mg", "3f", 0.3729, 0, 0], ["Mg", "3g", 0.7657, 0, 0.5], ["Rh", "1a", 0, 0, 0], ["Sb", "2d", "1/3", "2/3", 0.5]], "relaxed_in": "r²SCAN", "starting_structure": "a calculated one from the Alexandria database"}, "values": {"mean_charges_e": {"Mg": 1.51, "Rh": -4.17, "Sb": -2.44}, "mean_basin_volumes_Å3": {"Mg": 7.4, "Rh": 50.8, "Sb": 49.9}}, "ground_state": {"method": "r²SCAN", "program": "our DFT code", "energy_above_hull_meV_per_atom": 56, "magnetic_order": "none"}, "run_times": {"this_property": ["Our DFT code, r²SCAN single point with Bader charges (9 atoms, 588 k-points): 20 s on 4 vCPUs (AMD EPYC)."]}}